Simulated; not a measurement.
{"material": "Ta(110) on MoSi-ended Mo₃Si(001) (A15 structure)", "family": "metal films on ceramics with which they would react", "design": {"metal": "Ta(110)", "substrate": "Mo3Si(001):MoSi"}, "interface": "Ta(110) on MoSi-ended Mo₃Si(001) (A15 structure)", "metal_structure": "bcc", "model": "A clean film on a clean face, at 0 K. It is strained to a common cell with at least six of its atoms to a layer, and never to a smaller one or a multiple of that, even where the two lattices match, so it usually meets the face at many different sites. The work of adhesion is the work to part them, or twice the metal's surface energy if that is less. The contact angle follows from it by the Young–Dupré equation.", "method": "r²SCAN+rVV10 with PAW at 450 eV, in the DFT code. The learned potential PET-MAD searched for the face's reconstruction and the film's placing, and DFT relaxed the lowest that it found, with the ceramic's lower half held and the film's outer layers rigid. There is no dipole correction. Each material's crystal and surface energy, and an insulator's band edges, were calculated once beforehand, and aren't among this design's timed runs.", "check_against_measurements": {"summary": "This method failed its check. On 45 pairs that would react, changes in the work of adhesion were 1.3 J/m² from those of liquid drops, mostly read at second hand, where 0.45 was allowed and predicting none gives 0.94. Under half of the large changes had the right sign. The drops' works were divided by 0.78, for temperature. A real drop lies on the products of its reaction, while this film lies on the unreacted crystal. The angle was not scored, and the height and any barrier are unchecked.", "properties": {}}, "warnings": ["This face's ending names its highest atoms, or an ionic crystal's highest cation, which needn't make up its whole outer plane."], "work_of_adhesion_J_per_m2": 4.84, "work_to_part_J_per_m2": 4.84, "work_to_part_before_sides_relax_J_per_m2": 5.37, "work_to_part_by_PET_MAD_J_per_m2": 4.35, "contact_angle_degrees": 46, "metal_surface_energy_J_per_m2": 2.86, "ceramic_surface_energy_mean_of_both_faces_J_per_m2": 3.13, "first_layer_above_highest_ceramic_atom_angstrom": 2.08, "first_layer_to_nearest_ceramic_atom": {"Ta–Mo": {"least_angstrom": 2.78, "mean_angstrom": 2.93}, "Ta–Si": {"least_angstrom": 2.45, "mean_angstrom": 3.12}}, "in_the_top_angstrom_of_a_cell_of_the_bare_face": "1 Si and 2 Mo", "area_angstrom2": 47.5, "film_principal_strains": [0.0459, -0.014], "angle_as_laid_between_film_shortest_in_plane_bond_and_face_shortest_repeat_degrees": 33.7, "k_mesh": [5, 3, 1], "crystals": ["Mo₃Si is indexed in Pm-3n, with a = 4.874 Å, as DFT relaxed it. It started from the Crystallography Open Database's entry 1539541, which PET-MAD relaxed first."], "structure_relaxed_by_PET_MAD": {"cell_angstrom": [[4.874, 0.0, 0.0], [0.0, 9.748, 0.0], [0.0, 0.0, 28.611]], "elements": ["Mo", "Mo", "Mo", "Mo", "Si", "Si", "Mo", "Mo", "Mo", "Mo", "Mo", "Mo", "Si", "Si", "Mo", "Mo", "Mo", "Mo", "Mo", "Mo", "Si", "Si", "Mo", "Mo", "Mo", "Mo", "Mo", "Mo", "Si", "Si", "Mo", "Mo", "Ta", "Ta", "Ta", "Ta", "Ta", "Ta", "Ta", "Ta", "Ta", "Ta", "Ta", "Ta", "Ta", "Ta", "Ta", "Ta", "Ta", "Ta", "Ta", "Ta", "Ta", "Ta", "Ta", "Ta"], "positions_angstrom": [[1.222, -0.027, 13.806], [1.222, 4.899, 13.805], [3.651, 9.724, 13.806], [3.651, 4.897, 13.805], [2.437, 7.312, 14.016], [2.437, 2.436, 13.551], [4.875, 7.31, 12.793], [4.876, 2.439, 12.906], [2.437, 6.094, 11.484], [2.437, 1.201, 11.37], [2.436, 8.526, 11.485], [2.436, 3.67, 11.37], [4.874, 0.009, 11.439], [4.874, 4.865, 11.438], [0.001, 7.31, 10.312], [0.001, 2.436, 10.348], [1.218, 0.0, 9.016], [1.218, 4.874, 9.016], [3.656, 0.0, 9.016], [3.656, 4.874, 9.016], [2.437, 7.311, 9.016], [2.437, 2.437, 9.016], [4.874, 7.311, 7.788], [4.874, 2.437, 7.788], [2.437, 6.087, 6.641], [2.437, 1.213, 6.641], [2.437, 8.535, 6.641], [2.437, 3.661, 6.641], [4.874, 9.748, 6.46], [4.874, 4.874, 6.46], [0.002, 7.31, 5.5], [0.002, 2.436, 5.5], [2.439, 5.699, 16.213], [4.875, 7.311, 15.683], [2.44, 8.923, 16.214], [4.874, 10.62, 16.183], [2.435, 12.183, 16.017], [4.876, 4.002, 16.186], [2.433, 4.041, 18.452], [4.872, 5.726, 18.386], [2.431, 7.307, 18.477], [4.871, 8.889, 18.387], [2.433, 10.574, 18.452], [4.869, 12.181, 18.483], [2.431, 5.682, 20.781], [4.868, 7.307, 20.781], [2.431, 8.932, 20.781], [4.868, 10.556, 20.781], [2.431, 12.181, 20.781], [4.868, 4.057, 20.781], [2.431, 4.058, 23.111], [4.868, 5.682, 23.111], [2.431, 7.307, 23.111], [4.868, 8.932, 23.111], [2.431, 10.556, 23.111], [4.868, 12.181, 23.111]]}, "structure_relaxed_by_DFT": {"cell_angstrom": [[4.874, 0.0, 0.0], [0.0, 9.748, 0.0], [0.0, 0.0, 28.611]], "elements": ["Mo", "Mo", "Mo", "Mo", "Si", "Si", "Mo", "Mo", "Mo", "Mo", "Mo", "Mo", "Si", "Si", "Mo", "Mo", "Mo", "Mo", "Mo", "Mo", "Si", "Si", "Mo", "Mo", "Mo", "Mo", "Mo", "Mo", "Si", "Si", "Mo", "Mo", "Ta", "Ta", "Ta", "Ta", "Ta", "Ta", "Ta", "Ta", "Ta", "Ta", "Ta", "Ta", "Ta", "Ta", "Ta", "Ta", "Ta", "Ta", "Ta", "Ta", "Ta", "Ta", "Ta", "Ta"], "positions_angstrom": [[1.222, -0.04, 13.8], [1.222, 4.912, 13.799], [3.65, 9.709, 13.799], [3.65, 4.912, 13.799], [2.436, 7.31, 13.981], [2.437, 2.437, 13.551], [4.874, 7.311, 12.759], [4.874, 2.436, 12.983], [2.437, 6.105, 11.463], [2.437, 1.201, 11.37], [2.437, 8.517, 11.463], [2.437, 3.672, 11.369], [4.874, 0.015, 11.427], [4.874, 4.858, 11.427], [-0.0, 7.311, 10.303], [-0.0, 2.437, 10.374], [1.218, 0.0, 9.016], [1.218, 4.874, 9.016], [3.656, 0.0, 9.016], [3.656, 4.874, 9.016], [2.437, 7.311, 9.016], [2.437, 2.437, 9.016], [4.874, 7.311, 7.788], [4.874, 2.437, 7.788], [2.437, 6.087, 6.641], [2.437, 1.213, 6.641], [2.437, 8.535, 6.641], [2.437, 3.661, 6.641], [4.874, 9.748, 6.46], [4.874, 4.874, 6.46], [0.002, 7.31, 5.5], [0.002, 2.436, 5.5], [2.436, 5.7, 16.193], [4.873, 7.31, 15.663], [2.435, 8.92, 16.193], [4.872, 10.577, 16.146], [2.435, 12.184, 16.003], [4.872, 4.043, 16.146], [2.434, 4.035, 18.392], [4.872, 5.726, 18.362], [2.434, 7.309, 18.435], [4.872, 8.892, 18.362], [2.434, 10.584, 18.392], [4.872, 12.184, 18.413], [2.434, 5.684, 20.674], [4.871, 7.309, 20.674], [2.434, 8.934, 20.674], [4.871, 10.558, 20.674], [2.434, 12.183, 20.674], [4.871, 4.06, 20.674], [2.434, 4.06, 23.004], [4.871, 5.684, 23.004], [2.434, 7.309, 23.004], [4.871, 8.934, 23.004], [2.434, 10.559, 23.004], [4.871, 12.183, 23.004]]}, "notes_on_the_results": {"warnings": ["By PET-MAD's energies of known phases, these two would react, by 0.09 eV an atom. This is their contact before any new phase has grown."]}, "run_times": ["search of a film's placings with PET-MAD (56 atoms): 34 s on 16 vCPUs (AMD EPYC).", "r²SCAN+rVV10 relaxation of a slab, 5 runs (24 to 56 atoms): 35 to 126 s each on 16 vCPUs (AMD EPYC)."]}